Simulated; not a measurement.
{"formula": "Pd6Cu5P", "space_group": "Immm", "property": "optical response and colour of a metal", "method": {"name": "r²SCAN", "program": "dft", "known_error": "In our tests on 21 metals, its reflectance near 633 nm missed the measured one by 4 percentage points in the median, but by 19 to 28 in copper, TiN and AuAl₂, and in an earlier test by 38 in VN."}, "notes": ["The spectrum is that of independent particles, without local fields or spin–orbit coupling. The free electrons' damping isn't calculated, but taken as 0.1 eV. The transitions between bands are smeared by 0.1 eV, and their lifetimes, which would smooth peaks and dips, are left out.", "A reflectance is a flat surface's at normal incidence, and the colour is that of its mirror reflection in daylight. They and ε are means over polarisations. The film is free-standing and has that mean ε, and the sunlight is AM1.5G. The sphere is far smaller than the wavelength, and a value for a range is a mean over photon energy.", "r²SCAN puts the filled d bands of Cu too high, so any transitions from them begin too low, in a true metal by some tenths of an eV.", "The lowest plasmon is taken as the first energy at which ε₁ rises through zero with an ε₂ under 2, or under 5 if that zero is sharp."], "structure": {"cell": {"a": 4.076, "b": 6.52, "c": 11.973}, "sites": [["Pd", "4g", 0, 0.2816, 0], ["Pd", "8l", 0, 0.2289, 0.341], ["Cu", "2b", 0, 0.5, 0.5], ["Cu", "4i", 0, 0, 0.1576], ["Cu", "4j", 0.5, 0, 0.3082], ["P", "2c", 0.5, 0.5, 0]], "relaxed_in": "r²SCAN", "starting_structure": "a calculated one from the Alexandria database"}, "values": {"unscreened_plasma_energy_of_free_electrons_eV": 4.69, "least_unscreened_plasma_energy_over_polarisations_eV": 4.23, "polarisation_of_plasmon_and_onset": "along b", "lowest_plasmon_eV": null, "interband_onset_eV": null, "reflectance_percent": {"450 nm": 51, "550 nm": 59, "633 nm": 63, "650 nm": 63}, "permittivity_at_633_nm": {"ε1": -8.4, "ε2": 18}, "interband_ε2": {"0.5 eV": 64, "0.75 eV": 47, "1 eV": 38, "1.25 eV": 30, "1.5 eV": 28, "2 eV": 17, "3 eV": 10, "5 eV": 5.6}, "plasmonic_quality_−ε1/ε2_at_633_nm": 0.46, "colour_CIELAB": {"L*": 81, "a*": 1, "b*": 7, "C*": 7}, "sunlight_absorbed_by_an_opaque_piece_percent": 36, "daylight_through_a_10_nm_film_percent": 28, "width_of_hyperbolic_range_eV": 0.0, "absorption_of_a_small_sphere_in_water_um2_per_um3": {"400 to 700 nm": 20, "700 to 1350 nm": 4.5}, "mean_interband_ε2_from_800_to_2500_nm": 40}, "ground_state": {"method": "r²SCAN", "program": "dft", "energy_above_hull_meV_per_atom": 13, "magnetic_order": "none"}, "notes_on_the_results": {"notes": ["The free electrons' plasma energy is 4.69 eV (4.5 along a, 5.2 along b and 4.2 along c). The plasmon is given for light polarised along b, where the crystal conducts best. That polarisation's ε₁ first rises through zero at 5.58 eV, but with an ε₂ of 5.0 that is too damped to count as a plasmon. With such a loss a zero counts only if its width is under a fifth of its energy, and this one's width is more than that energy. That polarisation has no plasmon up to 24 eV.", "For light polarised along b, the ε₂ of the transitions between bands is already over 1 at 0.3 eV, the lowest energy that is looked at, so no onset is given.", "The absorption of a small sphere of it in water has no strong, clear peak between 0.5 and 5 eV, but rises to 73 μm² per μm³ by 5 eV. The sphere's plasmon needs ε₁ near −3.5 and a small ε₂.", "From 5.04 eV to 5.97 eV, ε₁ is negative for one polarisation and positive for another, and that is the widest of several such stretches. But to count as hyperbolic it has to be larger in size than ε₂ in both, and no such range is 0.05 eV wide. Within that stretch it comes nearest at 5.20 eV, where ε is 0.30 + 5.6i along a, −0.09 + 5.1i along b and −0.58 + 5.9i along c."]}, "run_times": {"this_property": ["r²SCAN single point with independent-particle optics (12 atoms, 432 k-points, 186 bands, k·p interpolation between the k-points): 4.0 min on 4 vCPUs (AMD EPYC)."]}}